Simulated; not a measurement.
{"formula": "LaIrSb", "space_group": "P-62m", "property": "electric field gradients and quadrupole couplings", "method": {"name": "r²SCAN", "program": "dft", "known_error": "These runs use's own PAW data, which differ from the ground state's."}, "notes": ["The gradients are for atoms at rest. Vzz is the tensor's principal value of largest size. A coupling is the size of eQVzz/h, for the isotope's tabulated quadrupole moment Q (Stone, IAEA, INDC(NDS)-0833, 2021). A site's number counts its element's sites in the structure's order.", "Spin–orbit coupling is left out, which can move the gradients at and beside Ir and Sb. In our tests it moved some heavy elements' by next to nothing, and Bi's in Bi₂Se₃ by over half."], "caution": "Some of these results are doubtful; see the notes after them.", "structure": {"cell": {"a": 7.542, "c": 4.238}, "sites": [["La", "3f", 0.4068, 0, 0], ["Ir", "1a", 0, 0, 0], ["Ir", "2d", "1/3", "2/3", 0.5], ["Sb", "3g", 0.739, 0, 0.5]], "relaxed_in": "r²SCAN", "starting_structure": "a calculated one from the Open Quantum Materials Database"}, "values": {"sites": {"La": {"Vzz_1e21_V_per_m2": -5.94, "asymmetry": 0.26, "isotope": "139La", "quadrupole_coupling_size_MHz": 29.6, "highest_NQR_line_MHz": 6.29}, "Ir1": {"Vzz_1e21_V_per_m2": 14.5, "asymmetry": 0.0, "Vzz_axis": "along c", "isotope": "191Ir", "quadrupole_coupling_size_MHz": 286, "highest_NQR_line_MHz": 143}, "Ir2": {"Vzz_1e21_V_per_m2": 37.6, "asymmetry": 0.0, "Vzz_axis": "along c", "isotope": "191Ir", "quadrupole_coupling_size_MHz": 743, "highest_NQR_line_MHz": 371}, "Sb": {"Vzz_1e21_V_per_m2": 13.1, "asymmetry": 0.23, "isotope": "121Sb", "quadrupole_coupling_size_MHz": 172, "highest_NQR_line_MHz": 51.1}}}, "ground_state": {"method": "r²SCAN", "program": "dft", "energy_above_hull_meV_per_atom": 108, "magnetic_order": "none"}, "notes_on_the_results": {"notes": ["By Löwdin's projections in the DFT code, Ir1's d orbitals hold 8.09 electrons, and dxy + dx²−y² − (dxz + dyz)/2 − dz² is +0.21, with z along the axis of Vzz; Ir2's d orbitals hold 8.21 electrons, and dxy + dx²−y² − (dxz + dyz)/2 − dz² is +0.04, with z along the axis of Vzz. These counts move charge from anions to cations, so they compare only between sites with like neighbours, and to about 0.03 electron. A positive imbalance makes Vzz more positive, but uneven p orbitals, which aren't counted, often outweigh it.", "The gradient at Ir1 and Ir2 is less sure than the known error says.", "At La and Sb, a coarser mesh of k-points may change the gradient by up to a quarter, or by 0.04 × 10²¹ V/m² where it is small.", "The remaining notes are on the crystal's structure and ground state.", "Another structure of this formula, one from the Materials Project in space group Pnma, lies 66 meV per atom below the crystal."]}, "run_times": {"this_property": ["r²SCAN single point with electric field gradients (9 atoms, 2,299 k-points): 1.9 min on 4 vCPUs (Intel Xeon).", "r²SCAN single point with electric field gradients on a coarser k-mesh as a check (9 atoms, 1,215 k-points): 2.1 min on 4 vCPUs (Intel Xeon).", "r²SCAN single point (9 atoms, 588 k-points): 54 s on 4 vCPUs (Intel Xeon).", "Together these used 20 vCPU-minutes."]}}